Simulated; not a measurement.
{"title": "The residual resistivity of IrAl (CsCl type) with vacancies on sites of Al, 6.1 for each 100 of all its sites, which is 12% of its Al sites", "composition, at.%": {"Ir": 53.3, "Al": 46.7}, "the perfect crystal": "IrAl (CsCl type), Pm-3m (221)", "series": ["The residual resistivity of IrAl (CsCl type) with vacancies on sites of Al", "The residual resistivity of IrAl (CsCl type) with defects, about 6 for each 100 of all the crystal's sites", "The residual resistivity of aluminides with vacancies on sites of Al, about 6 for each 100 of all the crystal's sites"], "method": "The Kubo–Greenwood formula, summed by our own script on the levels and velocities of plane-wave PAW DFT in VASP 6.6.1, in r²SCAN, PBEsol and LDA, all on structures that PBEsol relaxed at 400 eV on 2×2×2 k-points. Each method has one self-consistent run on each cell, on 8 other inequivalent k-points, at 400 eV, with a Gaussian smearing of 0.1 eV and the PBE PAW datasets Al and Ir. The runs have no spin, and no moments were tried. A periodic cell conducts perfectly by itself, so each one's conductivity, as a mean over directions, was summed with an added scattering rate η of 0.1 to 0.5 eV (a Lorentzian's half width), and fitted to 1/(ρ + aη) + cη. The result is the cells' mean ρ, and the extrapolation is our own. The atoms are at rest, so it leaves out phonons, as well as grain boundaries, surfaces, spin–orbit coupling and localisation beyond the cell.", "structures found by": "Three supercells of different shapes each had 106 Ir and 106 Al sites. In each, 13 random Al atoms were taken out. Each cell was shaken and relaxed on the learned potential PET-MAD, and PBEsol then relaxed its atoms and its cell. The disorder is frozen in, and wasn't annealed. We didn't calculate whether the crystal would hold so much, or would hold it in this form, so a real film may instead have other defects, clusters or a second phase.", "our tests": "We compared about 680 of our results with about 3 defects for each 100 sites, in PBEsol, with the dilute limit by another method and program, which they needn't match exactly. In hosts with ample carriers, about 530 defects with no spin gave a median of 0.99 times that limit, with four fifths between 0.78 and 1.22 times, and all between 0.3 and 2.5. Another 70 weak scatterers, whose limit is under 5 µΩ·cm, gave 0.8 to 2.3 times, and 34 that were run with spin 0.2 to 1.9. In semimetals and other hosts with few carriers, 46 gave 0.1 to 3.3 times. That leaves out the cases that we call unresolved and ten whose guests lay in another place, and no larger amount was compared. The functionals share these errors, so their spread is no bound on them.", "lab check": "This method narrowly passed its lab check on crystals. r²SCAN (or PBEsol, for three with moments) was off by a factor of 1.32 on average, where our limit for passing is 1.35, against the measured residual resistivities of 21 crystals with 2 to 26% of vacancies or solutes. It gave 0.6 to 1.3 times the measured value, but 3.5 times for one nitride whose perfect crystal is unstable. It put in the right order all ten pairs that differ only in amount, and whose measured values differ by over 20%. None had interstitials or exchanged atoms, and none was of NiAl, TiN, Ru, Mo, Rh or Ir.", "doubts": ["Spin–orbit coupling, which these values lack, raised the resistivity of a lone defect of their sort by 20% in our other runs.", "Some of these results are doubtful; see the notes after them."], "results": {"r²SCAN": {"the residual resistivity, in µΩ·cm": 19.6, "the same from each cell alone, µΩ·cm": [16.0, 13.9, 28.9], "the same from η of 0.2 to 0.6 eV, µΩ·cm": 22.2, "the same for the perfect crystal, which should give zero, µΩ·cm": 1.2, "states at the Fermi level, per eV and atom": 0.22, "the perfect crystal's states there": 0.18}, "PBEsol": {"the residual resistivity, in µΩ·cm": 19.5, "the same from each cell alone, µΩ·cm": [14.6, 14.2, 29.7], "the same from η of 0.2 to 0.6 eV, µΩ·cm": 22.2, "the same for the perfect crystal, which should give zero, µΩ·cm": 2.0, "states at the Fermi level, per eV and atom": 0.24, "the perfect crystal's states there": 0.19}, "LDA": {"the residual resistivity, in µΩ·cm": 19.1, "the same from each cell alone, µΩ·cm": [14.0, 13.9, 29.4], "the same from η of 0.2 to 0.6 eV, µΩ·cm": 21.8, "the same for the perfect crystal, which should give zero, µΩ·cm": 2.2, "states at the Fermi level, per eV and atom": 0.24, "the perfect crystal's states there": 0.19}}, "the methods' range, as % of their mean": 3, "the resistivity over the number of defects for each 100 of all the sites, µΩ·cm": {"r²SCAN": 3.2, "PBEsol": 3.2, "LDA": 3.1}, "the relaxed cells, in PBEsol": {"density, g/cm³": 13.8, "the perfect crystal's density, g/cm³": 13.6, "swelling over the perfect crystal with as many sites, % by volume (unsure by 0.5 points or more)": -3.2, "the largest principal strain of any cell against the perfect crystal, at equal volumes, % (unsure by up to 2 points)": 0.2, "rms move of the atoms from their sites, Å": 0.06, "shortest and typical distance from an atom of the first element to the nearest of the second, Å": {"Al–Al": [2.79, 2.92], "Al–Ir": [2.46, 2.53], "Ir–Ir": [2.48, 2.92]}}, "the first cell": {"vectors, Å": [[-0.012, -11.841, 5.921], [2.947, -5.909, -11.825], [14.806, 2.977, 2.962]], "atoms, Å": [["Al", 4.51, -10.47, -7.45], ["Al", 4.41, -16.26, -4.45], ["Al", 4.45, -13.32, -4.47], ["Al", 4.45, -13.33, -1.43], ["Al", 4.46, -10.4, -4.46], ["Al", 4.48, -10.4, -1.43], ["Al", 4.41, -10.29, 1.55], ["Al", 4.42, -10.33, 4.41], ["Al", 4.47, -7.37, -7.49], ["Al", 4.46, -7.4, -4.44], ["Al", 4.45, -7.41, -1.4], ["Al", 4.4, -7.42, 4.36], ["Al", 4.5, -4.38, -7.4], ["Al", 4.51, -4.42, -4.42], ["Al", 4.46, -4.4, -1.42], ["Al", 7.37, -10.39, -7.5], ["Al", 4.48, -13.32, 1.51], ["Al", 4.45, -1.49, -1.51], ["Al", 4.41, -1.49, 1.47], ["Al", 7.37, -16.15, -4.5], ["Al", 7.39, -13.29, -1.44], ["Al", 7.39, -10.47, -4.48], ["Al", 7.42, -10.37, -1.44], ["Al", 7.44, -10.42, 1.57], ["Al", 7.38, -10.27, 4.44], ["Al", 7.38, -7.38, -7.42], ["Al", 7.4, -7.39, -4.41], ["Al", 7.36, -7.39, -1.43], ["Al", 7.41, -7.43, 1.51], ["Al", 10.31, -13.31, -4.48], ["Al", 7.37, -4.41, -7.38], ["Al", 7.36, -4.44, -1.47], ["Al", 7.36, -4.44, 1.48], ["Al", 7.29, -4.56, 4.39], ["Al", 7.41, -1.47, -1.48], ["Al", 7.43, -1.42, 1.44], ["Al", 10.29, -7.37, -7.39], ["Al", 7.4, -10.32, 7.34], ["Al", 10.27, -13.28, -1.43], ["Al", 10.3, -10.39, -4.41], ["Al", 10.31, -10.34, 1.55], ["Al", 10.31, -7.4, -4.42], ["Al", 10.31, -7.43, -1.49], ["Al", 10.34, -7.42, 1.5], ["Al", 10.32, -7.41, 4.45], ["Al", 13.27, -13.29, -4.4], ["Al", 10.26, -4.35, -7.36], ["Al", 10.26, -4.39, -4.41], ["Al", 10.29, -4.33, -1.52], ["Al", 10.33, -4.43, 1.5], ["Al", 10.33, -4.44, 4.44], ["Al", 10.27, -1.44, -4.35], ["Al", 10.34, -1.43, 1.44], ["Al", 13.28, -7.37, -7.37], ["Al", 10.35, 1.55, 1.43], ["Al", 13.32, -13.28, -1.45], ["Al", 13.28, -10.39, -4.41], ["Al", 13.26, -10.36, -1.47], ["Al", 13.29, -10.37, 1.52], ["Al", 13.28, -10.34, 4.46], ["Al", 13.26, -7.41, -4.41], ["Al", 13.29, -7.41, -1.47], ["Al", 13.28, -7.43, 1.49], ["Al", 13.39, -7.38, 4.47], ["Al", 13.35, -7.41, 7.46], ["Al", 13.3, -4.39, -7.37], ["Al", 13.29, -4.37, -4.42], ["Al", 13.31, -4.41, -1.47], ["Al", 13.32, -4.43, 1.48], ["Al", 13.34, -4.45, 4.46], ["Al", 16.35, -10.39, -4.44], ["Al", 13.25, -1.39, -4.42], ["Al", 13.25, -1.44, -1.46], ["Al", 13.3, -1.41, 1.48], ["Al", 13.34, -1.47, 4.47], ["Al", 13.33, 1.52, 1.47], ["Al", 16.32, -4.35, -7.38], ["Al", 16.29, -10.4, -1.48], ["Al", 16.28, -10.34, 1.5], ["Al", 1.47, -13.28, 1.49], ["Al", 16.31, -7.38, -4.46], ["Al", 16.31, -7.41, -1.5], ["Al", 1.5, -10.35, -1.4], ["Al", 1.51, -10.29, 4.42], ["Al", 16.31, -4.39, -4.46], ["Al", 16.3, -4.42, -1.48], ["Al", 1.53, -7.39, -1.42], ["Al", 1.5, -7.44, 1.49], ["Al", 16.31, -1.47, -4.51], ["Al", 1.49, -4.45, -4.43], ["Al", 1.52, -4.45, -1.41], ["Al", 1.53, -4.42, 1.48], ["Al", 1.48, -1.46, -1.38], ["Ir", 0.01, -5.94, 2.94], ["Ir", 2.96, -5.9, -11.79], ["Ir", 2.95, -14.79, -5.9], ["Ir", 2.96, -14.78, -2.95], ["Ir", 2.96, -11.84, -5.94], ["Ir", 2.95, -11.83, -2.95], ["Ir", 2.96, -11.85, 0.04], ["Ir", 2.94, -11.85, 2.96], ["Ir", 2.97, -8.87, -8.88], ["Ir", 2.99, -8.87, -5.94], ["Ir", 2.97, -8.89, -2.96], ["Ir", 2.97, -8.9, 0.03], ["Ir", 2.91, -8.86, 2.93], ["Ir", 2.99, -5.89, -8.9], ["Ir", 2.98, -5.91, -5.91], ["Ir", 2.98, -5.92, -2.96], ["Ir", 3.01, -5.92, 0.04], ["Ir", 3.01, -5.96, 2.84], ["Ir", 2.96, -2.97, -5.89], ["Ir", 2.95, -2.97, -2.96], ["Ir", 2.97, -2.94, 0.03], ["Ir", 2.97, 0.02, 0.01], ["Ir", 5.89, -14.73, -5.92], ["Ir", 5.93, -14.74, -2.97], ["Ir", 5.91, -11.89, -5.94], ["Ir", 5.91, -11.86, -2.94], ["Ir", 5.94, -11.84, 0.07], ["Ir", 5.92, -11.84, 2.98], ["Ir", 5.92, -8.85, -8.91], ["Ir", 5.92, -8.89, -5.92], ["Ir", 5.91, -8.9, -2.96], ["Ir", 5.92, -8.89, 0.04], ["Ir", 5.93, -8.83, 2.95], ["Ir", 5.9, -8.82, 5.89], ["Ir", 5.93, -5.87, -8.91], ["Ir", 5.93, -5.92, -5.91], ["Ir", 5.92, -5.93, -2.96], ["Ir", 5.88, -5.91, 0.05], ["Ir", 5.85, -5.97, 2.85], ["Ir", 5.98, -2.94, -5.85], ["Ir", 5.96, -2.97, -2.98], ["Ir", 5.92, -2.93, 0.03], ["Ir", 5.92, -2.94, 2.93], ["Ir", 5.91, 0.02, -0.01], ["Ir", 8.83, -14.76, -2.97], ["Ir", 8.84, -11.9, -5.94], ["Ir", 8.85, -11.84, -2.94], ["Ir", 8.87, -11.81, 0.03], ["Ir", 8.92, -11.83, 3.1], ["Ir", 8.84, -8.9, -5.93], ["Ir", 8.84, -8.9, -2.95], ["Ir", 8.89, -8.89, 0.0], ["Ir", 8.88, -8.85, 3.02], ["Ir", 8.88, -8.84, 5.9], ["Ir", 8.87, -5.87, -8.9], ["Ir", 8.83, -5.9, -5.9], ["Ir", 8.84, -5.91, -2.94], ["Ir", 8.89, -5.91, 0.0], ["Ir", 8.87, -5.91, 2.96], ["Ir", 8.78, -2.93, -5.84], ["Ir", 8.77, -2.93, -2.98], ["Ir", 8.88, -2.94, 0.01], ["Ir", 8.86, -2.93, 2.98], ["Ir", 8.92, 0.04, -0.04], ["Ir", 11.79, -14.77, -2.92], ["Ir", 11.8, -11.82, -5.93], ["Ir", 11.77, -11.83, -2.92], ["Ir", 11.77, -11.81, 0.01], ["Ir", 11.78, -11.8, 3.03], ["Ir", 11.78, -8.87, -5.92], ["Ir", 11.8, -8.89, -2.95], ["Ir", 11.81, -8.89, 0.0], ["Ir", 11.83, -8.86, 3.0], ["Ir", 11.84, -8.83, 5.92], ["Ir", 11.81, -5.87, -8.83], ["Ir", 11.8, -5.88, -5.89], ["Ir", 11.81, -5.89, -2.94], ["Ir", 11.82, -5.91, 0.0], ["Ir", 11.84, -5.9, 2.97], ["Ir", 11.83, -5.91, 5.92], ["Ir", 11.8, -2.92, -5.89], ["Ir", 11.82, -2.92, -2.94], ["Ir", 11.83, -2.95, 0.01], ["Ir", 11.83, -2.94, 2.98], ["Ir", 11.81, 0.04, 0.0], ["Ir", 11.82, 0.03, 2.99], ["Ir", 14.77, -14.77, -2.92], ["Ir", 14.79, -11.83, -2.94], ["Ir", 14.79, -11.82, 0.02], ["Ir", 14.81, -11.84, 2.99], ["Ir", 14.77, -8.87, -5.89], ["Ir", 14.79, -8.87, -2.96], ["Ir", 14.81, -8.86, 0.0], ["Ir", 14.81, -8.87, 2.97], ["Ir", 14.83, -8.87, 5.92], ["Ir", 14.77, -5.9, -5.89], ["Ir", 14.8, -5.9, -2.96], ["Ir", 14.81, -5.91, -0.01], ["Ir", 14.8, -5.91, 2.95], ["Ir", 14.84, -5.92, 5.91], ["Ir", 14.78, -2.92, -5.9], ["Ir", 14.81, -2.92, -2.94], ["Ir", 14.81, -2.94, 0.02], ["Ir", 14.79, -2.95, 2.96], ["Ir", 14.83, 0.01, 0.01], ["Ir", 14.79, 0.01, 2.98]]}, "notes_on_the_results": {"doubts": ["In r²SCAN, PBEsol and LDA the cells differ so much that the value is over 15% unsure.", "The perfect crystal should give zero, but gives 2.0 µΩ·cm in PBEsol and 2.2 µΩ·cm in LDA, as the fit can take low transitions between a crystal's own bands for scattering. This value may be too high by about as much."]}, "run_times": ["relaxations with the learned potential PET-MAD, and not DFT, 4 runs (199 to 212 atoms): 32 to 35 s each on 4 vCPUs (AMD EPYC).", "PBEsol relaxation, in VASP, 4 runs (199 to 212 atoms): 726 to 1,728 s each on 32 vCPUs (AMD EPYC).", "r²SCAN single point with optical matrix elements, in VASP, 6 runs (199 to 212 atoms): 1,702 to 5,965 s each on 32 vCPUs (AMD EPYC, Intel Xeon).", "PBEsol single point with optical matrix elements, in VASP, 6 runs (199 to 212 atoms): 1,143 to 2,012 s each on 32 vCPUs (AMD EPYC).", "LDA single point with optical matrix elements, in VASP, 6 runs (199 to 212 atoms): 776 to 1,975 s each on 32 vCPUs (AMD EPYC, Intel Xeon)."]}